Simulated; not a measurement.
{"formula": "ScZrFeNi", "space_group": "P4mm", "property": "magnetic ordering temperature, exchange couplings and magnons", "method": {"name": "r²SCAN linear response, with a classical Monte Carlo", "program": "The DFT code and UppASD 6.0.2"}, "notes": ["The spins are turned slightly, with all the electrons free to relax, and the energy is mapped on E = −Σ J e·e over pairs of unit vectors, so a positive J favours parallel spins.", "The Curie–Weiss temperature is much rougher than an ordering temperature, and can have the wrong sign where couplings compete.", "A coupling's neighbours are the number of such pairs that an atom of its first site has, on average.", "The remaining notes are on the crystal's structure and ground state.", "r²SCAN puts the magnetic metals Cr, Fe and Co too low in energy beside many of their compounds, so one that has been made can seem unstable, most of all where that element is among its competing phases.", "r²SCAN can give a metal moments that are too large, or that the real one lacks, and can choose the wrong order."], "caution": "Some of these results are doubtful; see the notes after them.", "structure": {"cell": {"a": 3.186, "c": 6.314}, "sites": [["Sc", "1a", 0, 0, 0], ["Zr", "1a", 0, 0, 0.4904], ["Fe", "1b", 0.5, 0.5, 0.2576], ["Ni", "1b", 0.5, 0.5, 0.7421]], "relaxed_in": "r²SCAN", "starting_structure": "a calculated one from the Alexandria database"}, "values": {"curie_temperature_K": 501, "mean_field_temperature_K": 634, "curie_weiss_temperature_K": 634, "model_keeps_the_order": true, "magnon_bandwidth_meV": 670, "mean_spins_with_what_they_induce_μB": {"Fe": 0.81}, "chief_couplings": [{"pair": "Fe–Fe", "distance_Å": 3.19, "neighbours": 4, "J_meV": 24.0}, {"pair": "Fe–Fe", "distance_Å": 4.51, "neighbours": 4, "J_meV": -2.5}, {"pair": "Fe–Fe", "distance_Å": 6.31, "neighbours": 2, "J_meV": 23.1}, {"pair": "Fe–Fe", "distance_Å": 6.37, "neighbours": 4, "J_meV": 6.8}, {"pair": "Fe–Fe", "distance_Å": 7.07, "neighbours": 8, "J_meV": 0.9}, {"pair": "Fe–Fe", "distance_Å": 7.76, "neighbours": 8, "J_meV": -1.5}, {"pair": "Fe–Fe", "distance_Å": 12.63, "neighbours": 2, "J_meV": 2.0}]}, "ground_state": {"method": "r²SCAN", "program": "dft", "energy_above_hull_meV_per_atom": 117, "magnetic_order": "ferromagnetic"}, "notes_on_the_results": {"notes": ["In this calculation it is a metal. The moments on Sc (0.31 μB), Zr (0.39 μB) and Ni (0.13 μB) count as induced, and not as spins. Induced moments are by Hirshfeld's partitioning.", "All of one atom's couplings add up to: Fe +164 meV. The model fades them out between 12 and 24 Å, and each sum is of the faded ones, though the chief couplings are given whole.", "In the model this order is stable against every small turn, so no spiral, canting or other order lies lower.", "Moments this small change their size as they turn, which the model leaves out, so the temperatures may be wrong by a factor of two or more.", "The magnons are from linear spin-wave theory without anisotropy, and the stiffness D of ħω = Dq² is 2050 meV Å², the geometric mean of three principal values that run from 1800 to 2600. That is an exchange stiffness A of 10 pJ/m. But the long waves depend too much on distant couplings for that to be given as a value. The higher magnons would be broadened by the electrons' spin flips. The model holds these small moments at a fixed size, so its magnons may be far off.", "The response is on a k-mesh of 1,600 points, with a smearing of 0.1 eV.", "A metal's distant couplings converge slowly. In our test on 142 metals of up to 16 atoms, by the force theorem, a k-mesh 1.5 times as fine, with the couplings faded out by 36 Å, changed the mean-field temperature by a median 1%. It changed those stiffnesses and magnon speeds that we would give as values by a median 3%, and one in ten by over 14%, and it reversed the order's stability against small turns in 9 of the metals."]}, "run_times": {"this_property": ["r²SCAN single point (4 atoms, 216 k-points, spin-polarised, light settings): 8 s on 4 vCPUs (AMD EPYC).", "r²SCAN single point with exchange couplings (4 atoms, 1,600 k-points, spin-polarised): 23 min on 4 vCPUs (Intel Xeon).", "UppASD, classical Heisenberg Monte Carlo temperature scan with the model's ground state and spin waves (1 spin and 463 couplings per cell, supercells of some thousands of spins): 5.8 min on 2 vCPUs (AMD EPYC).", "Together these used 1.8 vCPU-hours."]}}